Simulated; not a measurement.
{"material": "amorphous Hf₇₄Si₁₈Al₈ oxide", "family": "amorphous high-κ oxides", "design": {"base": "Hf", "second": "Al", "second_percent": 8, "third": "Si", "third_percent": 18, "fourth": null, "fourth_percent": 0, "nitrogen": 0}, "nominal_atomic_percent": {"Al": 2.7, "Hf": 25.0, "O": 66.22, "Si": 6.08}, "method": "One cell of this glass, which learned potentials quenched from the melt and DFT then relaxed. One cell's values scatter about the glass's. Springs kept the hot anions from pairing. So fast a quench leaves more disorder than a real glass has, and the composition may really crystallise or unmix. VASP then calculated the cells in r²SCAN+rVV10 at one k-point, without spin. A cell counts as relaxed if no force is over 0.15 eV/Å. A learned potential proposes how the ions follow a strain or a field, and directions in which it slides are pinned. That can leave one cell's modulus a fifth too high. The moduli are Voigt's averages, an upper bound. Neighbours are counted within 1.32 times the cation's usual distance to its three nearest anions, and their means are over the cations. The mean bond length averages each kind of bond's median. The formation energy is from the elements' crystals and molecules, whose runs had their own cutoff and k-meshes, with no correction. The electrons' responses are plain r²SCAN's. The spectrum is of independent electrons on a finer mesh, with the empty bands raised by HSE06's shift. Tauc's line is fitted where α is 30,000 to 200,000 per cm, and no gap is given where it ends well below the cells' lowest transitions. The index is at 633 nm, from ε∞ in a finite field, with that spectrum's dispersion.", "check_against_measurements": {"summary": "Against measurements on dense films and bulk glasses of oxides and oxynitrides, this method's mean error, and its root-mean-square error in a change, were: density 1% low and 5% (45 cases); Young's modulus 18% low and 21% (29 cases); index 1% high and 3% (34 cases); dielectric constant κ 3% low and 37% (76 cases); Tauc gap 13% low and 23% (31 cases, and 1 with no value). Over amorphous materials of all sorts, they were 1% high and 2% for 50 bond lengths, and 1% high and 13% for 53 coordination numbers. No formation energy or thermal conductivity was compared.", "properties": {"density": {"bar": "met", "least_change_taken_as_resolved": "12%"}, "Young's modulus": {"bar": "missed, with an error in a change of 21% (23% among films), against a bar of 11% and 64% for predicting no change", "least_change_taken_as_resolved": "26%"}, "refractive index": {"bar": "missed, with an error in a change of 4.1% among films, against a bar of 3.5% and 19% for predicting no change", "least_change_taken_as_resolved": "7%"}, "dielectric constant κ": {"bar": "missed, with an error in a change of 37% (45% among films), against a bar of 15% and 90% for predicting no change", "least_change_taken_as_resolved": "57%"}, "Tauc gap": {"bar": "missed, with an error in a change of 23%, against a bar of 9% and 39% for predicting no change", "least_change_taken_as_resolved": "26%"}, "mean bond length": {"bar": "missed, with an error in a change of 2.7% among films, against a bar of 2% and 22% for predicting no change", "least_change_taken_as_resolved": "4%"}, "mean coordination number": {"bar": "missed, with an error in a change of 13% (15% among films), against a bar of 10% and 69% for predicting no change", "least_change_taken_as_resolved": "17%"}}}, "atoms_in_the_cell": {"Al": 2, "Hf": 25, "O": 65, "Si": 6}, "density_g_per_cm3": 7.578, "youngs_modulus_gpa": 120.165, "mean_coordination": 5.606, "mean_bond_length_angstrom": 2.016, "formation_energy_ev_per_atom": -3.546, "static_dielectric_constant": 13.62, "refractive_index": 1.937, "tauc_gap_ev": 5.879, "bulk_modulus_gpa": 96.933, "shear_modulus_gpa": 46.454, "electronic_dielectric_constant": 3.657, "hse06_gap_between_levels_at_gamma_ev": 5.808, "failures": [], "structure_from_the_learned_potential": {"cubic_cell_side_angstrom": 10.803, "positions_angstrom": {"Al": [[3.215, 2.084, 8.069], [9.092, 6.829, 7.867]], "Hf": [[5.759, 3.961, 3.456], [10.309, 3.821, 0.589], [9.684, 7.34, 10.745], [4.891, 1.366, 5.386], [4.873, 1.692, 0.424], [10.555, 3.76, 3.83], [9.512, 0.766, 10.105], [3.355, 5.734, 8.023], [6.983, 9.81, 0.573], [10.046, 9.728, 2.57], [1.894, 10.579, 5.716], [4.419, 8.998, 9.183], [8.263, 4.314, 6.276], [1.809, 0.688, 10.602], [5.882, 6.516, 5.698], [4.904, 7.474, 2.592], [2.578, 10.175, 2.664], [1.282, 8.63, 9.023], [10.724, 6.864, 4.622], [6.314, 0.584, 8.261], [1.678, 6.51, 1.702], [7.9, 1.721, 2.575], [8.823, 0.835, 5.783], [2.397, 3.646, 5.532], [6.396, 6.393, 9.162]], "O": [[9.626, 1.431, 8.094], [7.423, 6.103, 7.226], [6.235, 2.227, 9.729], [7.668, 3.193, 7.858], [0.92, 10.368, 1.511], [7.123, 4.763, 9.948], [8.932, 0.337, 3.843], [3.573, 5.651, 5.843], [1.536, 1.359, 8.477], [2.994, 7.485, 9.018], [0.176, 0.82, 6.161], [4.372, 7.772, 4.725], [0.266, 1.898, 0.12], [3.637, 10.751, 4.453], [3.039, 6.155, 3.268], [7.049, 8.038, 5.356], [8.701, 2.746, 10.374], [3.085, 3.765, 7.563], [5.214, 9.869, 7.644], [7.824, 10.613, 9.528], [2.666, 5.236, 0.509], [1.091, 5.114, 4.843], [0.43, 4.222, 9.622], [1.737, 7.646, 5.172], [10.432, 7.57, 8.772], [7.251, 3.591, 2.33], [6.438, 0.836, 1.439], [3.093, 8.379, 2.05], [4.133, 3.128, 4.596], [6.267, 1.905, 3.957], [9.67, 5.134, 7.674], [6.057, 8.947, 2.091], [2.783, 1.564, 6.266], [9.553, 7.445, 6.27], [0.902, 7.569, 0.15], [6.474, 4.47, 5.411], [6.87, 0.889, 6.285], [1.852, 9.439, 7.275], [4.696, 3.613, 1.232], [3.405, 1.908, 9.861], [8.708, 9.801, 6.504], [9.372, 5.557, 0.505], [5.056, 6.212, 1.071], [1.234, 2.595, 4.318], [5.311, 10.637, 10.19], [9.354, 5.305, 4.671], [4.863, 1.749, 7.454], [9.684, 2.757, 2.306], [5.836, 5.989, 3.644], [5.063, 6.867, 7.62], [0.223, 7.544, 2.736], [8.172, 7.286, 9.335], [9.088, 2.797, 5.191], [1.384, 5.782, 7.663], [4.577, 5.123, 9.591], [0.526, 3.306, 7.075], [5.929, 8.14, 10.154], [8.868, 0.276, 1.255], [8.815, 8.672, 1.152], [3.268, 0.797, 1.404], [0.176, 10.253, 9.771], [0.994, 10.09, 3.982], [2.75, 9.83, 9.958], [9.335, 8.553, 4.142], [0.544, 4.779, 2.14]], "Si": [[8.545, 8.542, 5.555], [3.034, 6.809, 4.772], [0.359, 4.64, 8.103], [7.451, 3.294, 9.464], [0.294, 1.725, 7.519], [4.238, 4.989, 0.409]]}}, "structure_relaxed_by_dft": {"cubic_cell_side_angstrom": 10.785, "positions_angstrom": {"Al": [[3.218, 2.082, 8.058], [9.071, 6.811, 7.861]], "Hf": [[5.735, 3.95, 3.44], [10.31, 3.813, 0.598], [9.664, 7.324, 10.733], [4.888, 1.35, 5.383], [4.87, 1.685, 0.43], [10.547, 3.748, 3.826], [9.5, 0.775, 10.104], [3.345, 5.73, 8.017], [6.968, 9.789, 0.559], [10.029, 9.726, 2.569], [1.9, 10.544, 5.696], [4.408, 8.996, 9.144], [8.248, 4.304, 6.258], [1.817, 0.693, 10.582], [5.863, 6.492, 5.698], [4.906, 7.463, 2.599], [2.565, 10.155, 2.649], [1.276, 8.613, 9.022], [10.692, 6.856, 4.618], [6.314, 0.605, 8.249], [1.683, 6.511, 1.698], [7.883, 1.719, 2.574], [8.819, 0.834, 5.783], [2.395, 3.644, 5.531], [6.378, 6.396, 9.154]], "O": [[9.608, 1.425, 8.082], [7.404, 6.093, 7.215], [6.226, 2.234, 9.727], [7.662, 3.169, 7.844], [0.919, 10.35, 1.496], [7.121, 4.77, 9.928], [8.916, 0.334, 3.843], [3.573, 5.645, 5.841], [1.539, 1.363, 8.469], [2.986, 7.468, 9.02], [0.182, 0.798, 6.153], [4.361, 7.759, 4.713], [0.275, 1.902, 0.129], [3.623, 10.724, 4.428], [3.037, 6.128, 3.263], [7.022, 8.024, 5.332], [8.692, 2.744, 10.364], [3.072, 3.76, 7.558], [5.204, 9.877, 7.601], [7.812, 10.6, 9.517], [2.652, 5.233, 0.492], [1.091, 5.109, 4.835], [0.435, 4.208, 9.598], [1.723, 7.641, 5.164], [10.427, 7.528, 8.755], [7.231, 3.585, 2.307], [6.43, 0.828, 1.43], [3.078, 8.343, 2.05], [4.128, 3.114, 4.597], [6.259, 1.905, 3.946], [9.643, 5.119, 7.658], [6.047, 8.943, 2.093], [2.792, 1.542, 6.263], [9.522, 7.431, 6.262], [0.9, 7.571, 0.152], [6.453, 4.463, 5.41], [6.86, 0.893, 6.264], [1.869, 9.427, 7.275], [4.682, 3.613, 1.243], [3.413, 1.909, 9.843], [8.681, 9.784, 6.508], [9.356, 5.54, 0.504], [5.046, 6.215, 1.061], [1.245, 2.577, 4.315], [5.296, 10.631, 10.154], [9.339, 5.286, 4.676], [4.868, 1.77, 7.442], [9.667, 2.753, 2.305], [5.826, 5.974, 3.641], [5.048, 6.876, 7.619], [0.204, 7.522, 2.727], [8.158, 7.284, 9.326], [9.067, 2.783, 5.17], [1.384, 5.765, 7.619], [4.575, 5.105, 9.573], [0.523, 3.291, 7.046], [5.918, 8.148, 10.137], [8.862, 0.286, 1.258], [8.79, 8.669, 1.14], [3.273, 0.79, 1.403], [0.177, 10.24, 9.752], [0.978, 10.069, 3.965], [2.752, 9.816, 9.941], [9.321, 8.549, 4.141], [0.554, 4.766, 2.143]], "Si": [[8.516, 8.531, 5.546], [3.022, 6.793, 4.764], [0.356, 4.627, 8.077], [7.443, 3.296, 9.452], [0.297, 1.711, 7.507], [4.228, 4.983, 0.408]]}}, "run_times": ["melt and quench on the learned potential PET-MAD-S 1.6 (with VASP's single points, to correct its pressure), 6 runs (98 to 103 atoms): 6,928 to 7,610 s each on 4 vCPUs (AMD EPYC).", "r²SCAN+rVV10 relaxation in VASP, 6 runs (98 to 103 atoms): 454 to 2,482 s each on 16 vCPUs (AMD EPYC, Intel Xeon).", "r²SCAN response to a field in VASP, 4 runs (98 to 103 atoms): 1,617 to 3,099 s each on 16 vCPUs (AMD EPYC).", "r²SCAN+rVV10 force constants in VASP, 4 runs (98 to 103 atoms): 480 to 973 s each on 16 vCPUs (AMD EPYC, Intel Xeon).", "r²SCAN+rVV10 elastic constants in VASP, 6 runs (98 to 103 atoms): 781 to 1,352 s each on 16 vCPUs (AMD EPYC, Intel Xeon).", "HSE06 levels in VASP, 4 runs (98 to 103 atoms): 159 to 399 s each on 16 vCPUs (AMD EPYC, Intel Xeon).", "r²SCAN optical spectrum in VASP, 4 runs (98 to 103 atoms): 431 to 755 s each on 16 vCPUs (AMD EPYC, Intel Xeon)."]}